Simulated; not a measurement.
{"step": "Al(hfac)(CH3)* → Al(hfac)* + CH3*", "abbreviations": {"hfac": "hexafluoroacetylacetonate, C5HO2F6"}, "face": "η₂-CuAl(001)", "about": "Part of a network of reactions for the thermal atomic layer deposition of CuAl on itself. The slab was cut from the crystal at rev-vdW-DF2's lattice (a = 12.064, b = 4.085, c = 6.914 Å), and is 11.3 Å thick, with its lowest 70% of atoms held and Al and Cu outermost. That cell is monoclinic, with β = 124.9°. In rev-vdW-DF2 it had the lowest surface energy of 43 endings of 6 low-index faces that aren't polar, each in its smallest cell, at chemical potentials midway between those of the film's equilibria with its two neighbouring solids. In rev-vdW-DF2's tests of this slab with Cl, CO and an adatom, a finer k-mesh than the energies' moved an energy of adsorption by up to 0.02 eV (1.6%), a wider cell (where the site was the same) by 0.01 eV (1.1%), and more held layers by 0.05 eV (3.6%), where the percentages are of those energies' mean size. The film is taken to be this form of the crystal, though it may grow in another, or be amorphous.", "method": "Plane-wave PAW DFT in our DFT code. rev-vdW-DF2 made the structures and vibrations, from starts that learned potentials proposed, and r²SCAN+rVV10, optB88-vdW and RPBE are single points on those structures. optB88-vdW is close kin to rev-vdW-DF2, so their agreement shows little, and RPBE has no dispersion, so it binds large fragments too weakly. A star marks what is adsorbed. Each fragment is alone in its cell on a clean face, where a film that grows is crowded and rough. Energies are electronic, with no zero-point energy unless they say so. The slab is Al72Cu66, with its lowest 96 atoms held, in a cell of 1.48 nm² by 30 Å, with a dipole correction. Its k-mesh is 2×2 shifted for structures and 3×3 shifted for energies, which are extrapolated from a Gaussian smearing of 0.2 eV. Each energy had a search for lower electronic states. rev-vdW-DF2's also tested for a magnet, and the other methods have spin only where it found one. Wavenumbers are with the slab held still, so by the reduced mass the stretch of a bond to one of its atoms is too low, by up to about half where that atom is much the lighter. Reactants and products are each at their lowest found, and apart, from runs that aren't among those timed here. Atoms count as bonded within 1.22 times the sum of their covalent radii plus 0.1 Å, and hollows of different stacking aren't told apart.", "search": "The learned potential PET-MAD began 18 scans and 40 guesses with the bonds half made, and refined the lowest, which it also tried at 24 other places. Another learned potential climbed from 32 copies of the lowest tops. DFT tried 2 of the lowest paths, and a lower one may exist. Moves between sites and conformers are taken to be faster than the step. One calculator jumped between all these structures, which is the likely cause of any warning on its trajectory's energy.", "known_errors": ["Against 15 barriers of small molecules on Ru, Rh, Ir and NiAl, derived from measurements (three are those of functionals that match molecular beams, one of them RPBE), the mean absolute error was 0.41 eV (46% of the mean size) in rev-vdW-DF2, 0.50 (55%) in r²SCAN+rVV10, 0.35 (39%) in optB88-vdW and 0.16 (18%) in RPBE. On average rev-vdW-DF2 put the 7 from the gas 0.56 eV (77%) too low, the 5 splittings on the surface 0.29 eV (31%) too low and the 3 recombinations 0.28 eV (22%) too high. In rev-vdW-DF2, 29 differences between them of over 0.2 eV (0.87 on average) were 58% off, and 86% had the right sign. So rev-vdW-DF2 missed our pass mark (0.2 eV and 25%, with differences under 50% off and 85% right in sign). RPBE met it. Trends between faces are barely tested. No measured case had a halogen, a precursor or a large ligand, or was on Mo or a silicide.", "In all 26 whole reactions that were checked against tabulated enthalpies (of metal halides, carbonyls and RuO₄), all four methods put the way from the gaseous precursor to the film too far uphill, by a mean 1.6 to 1.9 eV a molecule (47% to 57% of the mean size). Their spread doesn't show this error, and how it's shared among the steps is unknown.", "A random 162 steps were searched again on PET-MAD alone, about three times as hard and from another seed. In rev-vdW-DF2 its top was over 0.1 eV lower (about 14% of a typical barrier) in 24, and that much higher in 11. Only 10 of the lower ones were converged saddles that lead to the products, and those were at most 0.5 eV lower.", "As a test of the program alone, VASP made r²SCAN+rVV10 single points on the same structures for 1099 steps of smaller fragments without spin. Its barriers differed from our DFT code's by a mean 0.004 eV (0.6% of their mean size), and by at most 0.03."], "outcome": "The top is a saddle that was converged on DFT's forces, with a negative curvature along its mode. DFT relaxations from its two sides gave the structures before and after it. Those could stop at 0.05 eV/Å, so either may be a shelf and no true minimum.", "top_above_the_reactants_eV": {"rev-vdW-DF2": 1.26, "r²SCAN+rVV10": 1.38, "optB88-vdW": 1.28, "RPBE": 1.1, "range": "0.28 eV, 22% of their mean size (0.12 eV without RPBE)"}, "reaction_energy_eV": {"rev-vdW-DF2": 0.64, "r²SCAN+rVV10": 0.86, "optB88-vdW": 0.64, "RPBE": 0.68, "range": "0.22 eV, 31% of their mean size (0.22 eV without RPBE)", "signs": "agree"}, "rates": {"about": "By transition-state theory, at kT/h over the highest in free energy of the top and the two sides, with no tunnelling, diffusion or count of equivalent paths. Where two fragments meet, a constant is per site, and is to be multiplied by both coverages. The adsorbate's atoms vibrate harmonically on a rigid slab, with imaginary modes and those under 50 cm⁻¹ raised to that, which understates the entropy of what is loosely bound.", "°C": [200, 300, 400], "forward": {"rev-vdW-DF2_zero_point_change_to_the_top_eV": -0.04, "rev-vdW-DF2_prefactor_over_the_top_at_300_°C_per_s": "3.4e+12", "log10_rate_constant_per_s": {"rev-vdW-DF2": [-0.5, 1.8, 3.4], "r²SCAN+rVV10": [-1.8, 0.7, 2.5], "optB88-vdW": [-0.7, 1.6, 3.2], "RPBE": [1.2, 3.2, 4.6], "range": [3.0, 2.5, 2.1], "range_without_RPBE": [1.3, 1.1, 0.9]}}, "backward": {"rev-vdW-DF2_zero_point_change_to_the_top_eV": -0.01, "rev-vdW-DF2_prefactor_over_the_top_at_300_°C_per_s": "1.7e+12", "log10_rate_constant_per_s": {"rev-vdW-DF2": [5.7, 6.9, 7.7], "r²SCAN+rVV10": [6.7, 7.7, 8.4], "optB88-vdW": [5.5, 6.6, 7.5], "RPBE": [7.8, 8.6, 9.1], "range": [2.3, 2.0, 1.6], "range_without_RPBE": [1.2, 1.1, 0.9]}}}, "in_rev-vdW-DF2": {"apart": {"Al(hfac)(CH3)*": "Al to 2 Al and 1 Cu; O to 1 Al (×2); C to 1 Al", "Al(hfac)*": "Al to 1 Al and 1 Cu; O to 1 Al (×2); C to 1 Al", "CH3*": "C to 1 Al"}, "along_the_path": {"before": {"eV_against_the_top_on_the_structures_mesh": -0.71, "parting_Al1–C2_Å": 1.96, "bonded": "Al to 1 Al and 1 Cu; C to 1 Al (×2); O to 1 Al"}, "top": {"eV_against_the_top_on_the_structures_mesh": 0.0, "parting_Al1–C2_Å": 2.78, "bonded": "Al to 2 Al and 1 Cu; C to 1 Al (×2); O to 1 Al"}, "after": {"eV_against_the_top_on_the_structures_mesh": -0.06, "parting_Al1–C2_Å": 3.58, "bonded": "Al to 2 Al and 1 Cu; C to 1 Al (×2); O to 1 Al"}}, "at_the_top": {"bonds_to_the_slab_Å": {"Al1–Cu(s)": [2.28], "Al1–Al(s)": [2.75, 2.95], "C2–Al(s)": [2.04], "C10–Al(s)": [2.15], "O11–Al(s)": [1.92]}, "own_bonds_Å": {"Al1–O6": 1.76, "Al1–C7": 2.54, "O6–C7": 1.35, "C7–C8": 1.36, "C8–C10": 1.5, "Al1–O11": 1.86, "C10–O11": 1.48, "C10–C12": 1.53, "C12–F13": 1.36, "C12–F14": 1.36, "C12–F15": 1.36, "C7–C16": 1.52, "C16–F17": 1.36, "C16–F18": 1.35, "C16–F19": 1.36}, "bader_charge_e": -1.35, "bader_charges_e": {"Al1": 2.0, "C2": -0.72, "O6": -1.31, "C7": 0.57, "C8": -0.08, "C10": -0.06, "O11": -1.42, "C12": 1.71, "F13": -0.62, "F14": -0.65, "F15": -0.64, "C16": 1.74, "F17": -0.64, "F18": -0.62, "F19": -0.63}, "work_function_eV": {"clean": 4.1, "with_it": 4.75}, "d_band_centre_of_the_bonded_atoms_when_clean_eV": -3.42, "largest_move_of_a_slab_atom_Å": 0.56, "wavenumbers_cm-1": "55i 26 43 44 57 63 70 102 108 117 143 154 162 205 221 237 258 287 309 342 376 388 434 451 489 500 526 537 547 603 606 614 655 674 730 746 780 795 866 907 1006 1057 1071 1078 1100 1119 1167 1186 1243 1332 1366 1402 1585 2808 2916 2980 3086", "structure_Å": "Al1 0.00 0.00 2.00; C2 1.72 2.15 2.38; H3 0.89 1.95 3.09; H4 2.02 3.18 2.64; H5 2.56 1.49 2.67; O6 0.06 -0.95 3.48; C7 -0.77 -2.01 3.34; C8 -1.97 -2.03 2.70; H9 -2.51 -2.98 2.70; C10 -2.70 -0.88 2.08; O11 -1.83 0.29 1.82; C12 -3.74 -0.38 3.08; F13 -3.20 -0.02 4.27; F14 -4.41 0.72 2.63; F15 -4.66 -1.35 3.33; C16 -0.18 -3.27 3.96; F17 -0.97 -4.35 3.77; F18 0.00 -3.11 5.29; F19 1.03 -3.55 3.42; Al(s) 1.30 2.09 0.38; Cu(s) 0.56 -0.27 -0.19; Al(s) -1.64 1.13 0.11; Al(s) -3.61 -1.57 0.25"}}, "notes": ["Whatever has over nine atoms other than H is in a wider cell than the rest. Each energy is taken against its own cell's clean slab."], "run_times": ["a search for a fragment's poses with the learned potential PET-MAD (157 atoms): 1,640 s on 16 vCPUs (AMD EPYC).", "a search for a step's saddles with the learned potential PET-MAD (157 atoms): 2,688 s on 16 vCPUs (Intel Xeon).", "rev-vdW-DF2 search for a saddle and its ends in our DFT code, with the learned potential PET-MAD choosing the steps, 2 runs (157 atoms): 1,041 to 1,668 s each on 16 vCPUs (AMD EPYC, Intel Xeon).", "rev-vdW-DF2 relaxation of a slab in our DFT code (138 atoms): 83 s on 16 vCPUs (AMD EPYC).", "rev-vdW-DF2 single point on a slab in our DFT code, with a search for lower electronic states, 2 runs (138 atoms): 58 to 892 s each on 16 vCPUs (AMD EPYC, Intel Xeon).", "r²SCAN+rVV10 single point on a slab in our DFT code, with a search for lower electronic states, 2 runs (138 to 157 atoms): 311 to 1,051 s each on 16 vCPUs (AMD EPYC, Intel Xeon).", "optB88-vdW single point on a slab in our DFT code, with a search for lower electronic states, 2 runs (138 to 157 atoms): 160 to 238 s each on 16 vCPUs (AMD EPYC, Intel Xeon).", "RPBE single point on a slab in our DFT code, with a search for lower electronic states, 2 runs (138 to 157 atoms): 78 to 166 s each on 16 vCPUs (AMD EPYC, Intel Xeon).", "searches for saddles and their ends with a learned potential, and not DFT (157 atoms): 36 s on one shared H100.", "a run of our DFT code that needed more memory (157 atoms): 944 s on 16 vCPUs (AMD EPYC).", "rev-vdW-DF2 single point on a slab in our DFT code, with a search for lower electronic states (157 atoms): 295 s on 32 vCPUs (AMD EPYC).", "rev-vdW-DF2 force constants of an adsorbate by finite differences in our DFT code, 4 runs (157 atoms): 1,297 to 2,019 s each on 16 vCPUs (AMD EPYC, Intel Xeon)."]}